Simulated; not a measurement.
{"formula": "Th2Cd3Pb3", "space_group": "Pmmm", "property": "plasma frequency and Fermi velocity", "method": {"name": "r²SCAN", "program": "The DFT code and BoltzTraP2 26.3.1", "known_error": "In our tests on 28 metals, its plasma frequencies missed the measured ones by 13% in the median and were mostly too high, most of all in the magnets Fe and FeSn, at 1.7 and 2.6 times the measured."}, "notes": ["BoltzTraP2 interpolated the bands from 7980 irreducible k-points. The sums over the Fermi surface are at 300 K, without spin–orbit coupling. The plasma frequency is Drude's, unscreened. All electrons are taken to have one mean free path λ, which isn't calculated. Correlations that make electrons heavier are left out."], "values": {"plasma_frequency_eV": 5.0, "rms_fermi_velocity_1e5_m_per_s": 6.94, "resistivity_times_mean_free_path_1e-16_ohm_m2": 14.8, "lowest_plasma_frequency_eV": 4.83, "highest_plasma_frequency_eV": 5.22, "resistivity_times_mean_free_path_along_best_axis_1e-16_ohm_m2": 13.8, "resistivity_times_mean_free_path_along_worst_axis_1e-16_ohm_m2": 15.5}, "structure": {"cell": {"a": 4.763, "b": 4.926, "c": 9.274}, "sites": [["Th", "2q", 0, 0, 0.2534], ["Cd", "1e", 0, 0.5, 0], ["Cd", "2t", 0.5, 0.5, 0.2345], ["Pb", "1b", 0.5, 0, 0], ["Pb", "1d", 0.5, 0, 0.5], ["Pb", "1g", 0, 0.5, 0.5]], "relaxed_in": "r²SCAN", "starting_structure": "a calculated one from the Alexandria database"}, "ground_state": {"method": "r²SCAN", "program": "dft", "energy_above_hull_meV_per_atom": 15, "magnetic_order": "none"}, "notes_on_the_results": {"notes": ["The plasma frequency is 5.22 eV along b, 4.95 along c and 4.83 along a, with a root mean square of 5.00. On their own k-mesh, these sums have 0.54 states per eV and atom at the Fermi level.", "The resistivity times λ is 13.8 × 10⁻¹⁶ Ω m² along b, 15.0 along c and 15.5 along a, with a harmonic mean of 14.8."]}, "run_times": {"this_property": ["r²SCAN single point with band energies (8 atoms, 192 k-points, bands at 80 k-points): 35 s on 4 vCPUs (Intel Xeon).", "r²SCAN single point with band energies, 13 runs (8 atoms, 192 k-points): from 12 s (bands at 165 k-points) to 86 s (bands at 2,660 k-points) on 16 vCPUs, summing to 7.7 min.", "BoltzTraP2, band interpolation and Boltzmann transport, 5 runs (8 atoms): from 8 s (5 bands, 80 irreducible k-points) to 69 s (6 bands, 2,842 irreducible k-points) on 4 vCPUs (AMD EPYC), summing to 1.8 min.", "BoltzTraP2, band interpolation and Boltzmann transport (8 atoms, 6 bands, 7,980 irreducible k-points): 4.0 min on 32 vCPUs (AMD EPYC).", "Together these used 4.3 vCPU-hours."]}}